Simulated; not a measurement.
{"material": "amorphous Si₀.₇Al₀.₃O₁.₈₅ on GaAs", "family": "amorphous insulators on silicon, germanium and other cubic channels", "design": {"channel": "GaAs", "host": "Si", "guest": "Al", "share": 0.3, "nitrogen": 0}, "what": "one periodic stack of amorphous Si₀.₇Al₀.₃O₁.₈₅ and GaAs(001), with two interfaces", "formula": "Al16Ga48As40O110Si37", "method": "A stack is periodic, with two abrupt interfaces on GaAs(001), and has no native oxide, interlayer, hydrogen or fixed charge. Both of the channel's faces end in Ga. The insulator has just enough extra anions to take the electrons of the faces' cut bonds. The insulator was melted and quenched between the faces by the learned potential PET-MAD, with every mass set to 25 u, under restraints that keep the channel whole, its back bonds free of anions, the anions apart and the film unpolarised. Then r²SCAN relaxed it for up to about eight steps at one k-point, with the channel's inner planes held, and lined up the two sides by the potentials at their atoms. The insulator's edges are medians over 6 cells of the glass alone, which PET-MAD quenched and r²SCAN relaxed. They are from PBE0 with 1/ε∞ of exact exchange, in one snapshot of PET-MAD's zero-point and 300 K vibrations. The channel's edges are HSE06's at r²SCAN's lattice, with the valence edge raised as spin–orbit coupling raises r²SCAN's. The code is our DFT code, but for the channel's lattice and spin–orbit shift and the glass's ε∞, which are VASP's.", "check_against_measurements": {"summary": "This method failed its check, against internal photoemission from one group on 12 channels and photoemission from seven groups on silicon. Between channels, a change in the insulator's conduction edge over the channel's valence edge was 0.68 eV off (root mean square), where 0.5 was allowed and predicting no change gives 0.70. A change of insulator was 0.69 eV off for electrons, against 0.64, and 0.87 for holes, against 0.92. Without silica, both were about twice as far off as predicting no change. Against internal photoemission, the conduction edges of insulators other than silica lay 0.5 eV too low on silicon, on average, and 0.5 eV too high on germanium. Barriers for holes were 0.7 eV too high on average, and Al₂O₃'s and HfO₂'s on silicon 0.9 to 2.3 eV too high. Nine of the alloy channels weren't compared, SiGe among them. The channel's gap, which the barrier for electrons subtracts, is unchecked, as are the density, the permittivity and the bonds.", "properties": {}}, "caveats": ["The potential feels no long-range field, and it sets where the ions near the interface end up, and so the interface's dipole. Melting eight pairs again in r²SCAN moved their mean barriers by up to 0.7 eV, and the standard errors leave that out.", "A stack has a gap if r²SCAN gives it over 0.3 eV at its one k-point. The others are averaged in, and the mean is unsound if they are the majority.", "By our own rule, a cell is partly crystallised if its cations' strongest Bragg peak is over half a perfect crystal's. Glassy ones have 0.15 to 0.4 of it, and some lie between.", "The hybrid's gaps of these glasses can miss those of real films by about 2 eV either way. Silica's is 9.9 eV against a measured 8.9 (Afanas'ev and Stesmans, 2000)."], "this_stack": {"electron_barrier_ev": 3.965, "hole_barrier_ev": 3.739, "r2scan_gap_at_one_k_point_ev": 1.786}, "mean_of_all_stacks": {"electron_barrier_ev": 3.763, "hole_barrier_ev": 3.944, "percent_with_a_gap": 90.0}, "partly_crystallised": false, "strongest_bragg_peak_of_the_cations": 0.159, "mean_atom_of_the_channel_faces": {"bonds_to_insulator_anions": 1.875, "bonds_to_insulator_cations": 0.25, "bonds_along_the_face": 0.0, "share_with_under_four_bonds": 0.125}, "largest_force_left_ev_angstrom": 0.126, "quench_ps": 13.8, "structure_from_learned_potential": {"lattice_angstrom": [[11.336, 0.0, 0.0], [0.0, 11.336, 0.0], [0.0, 0.0, 34.587]], "sites_fractional": [["Ga", 0.0005, 0.9908, 0.4085], ["Ga", 0.2809, 0.2804, 0.4055], ["Ga", 0.0325, 0.5469, 0.3989], ["Ga", 0.2296, 0.734, 0.4018], ["Ga", 0.5096, 0.0233, 0.4128], ["Ga", 0.7346, 0.2507, 0.42], ["Ga", 0.5077, 0.4932, 0.404], ["Ga", 0.6744, 0.7234, 0.4203], ["As", 0.1288, 0.3809, 0.3681], ["As", 0.3762, 0.1262, 0.3681], ["As", 0.1146, 0.8733, 0.3639], ["As", 0.3742, 0.6179, 0.3663], ["As", 0.6378, 0.3679, 0.3674], ["As", 0.8682, 0.1282, 0.3763], ["As", 0.6195, 0.8781, 0.3717], ["As", 0.8567, 0.6368, 0.3741], ["Ga", 0.9971, 0.2483, 0.3298], ["Ga", 0.2484, 0.9994, 0.3273], ["Ga", 0.9872, 0.7454, 0.3275], ["Ga", 0.2513, 0.5006, 0.3252], ["Ga", 0.5038, 0.2493, 0.3276], ["Ga", 0.7494, 0.9991, 0.3301], ["Ga", 0.4986, 0.7529, 0.3284], ["Ga", 0.7553, 0.503, 0.3286], ["As", 0.125, 0.125, 0.2868], ["As", 0.375, 0.375, 0.2868], ["As", 0.125, 0.625, 0.2868], ["As", 0.375, 0.875, 0.2868], ["As", 0.625, 0.125, 0.2868], ["As", 0.875, 0.375, 0.2868], ["As", 0.625, 0.625, 0.2868], ["As", 0.875, 0.875, 0.2868], ["Ga", 0.0, 0.0, 0.2458], ["Ga", 0.25, 0.25, 0.2458], ["Ga", 0.0, 0.5, 0.2458], ["Ga", 0.25, 0.75, 0.2458], ["Ga", 0.5, 0.0, 0.2458], ["Ga", 0.75, 0.25, 0.2458], ["Ga", 0.5, 0.5, 0.2458], ["Ga", 0.75, 0.75, 0.2458], ["As", 0.125, 0.375, 0.2049], ["As", 0.375, 0.125, 0.2049], ["As", 0.125, 0.875, 0.2049], ["As", 0.375, 0.625, 0.2049], ["As", 0.625, 0.375, 0.2049], ["As", 0.875, 0.125, 0.2049], ["As", 0.625, 0.875, 0.2049], ["As", 0.875, 0.625, 0.2049], ["Ga", 0.0, 0.25, 0.1639], ["Ga", 0.25, 0.0, 0.1639], ["Ga", 0.0, 0.75, 0.1639], ["Ga", 0.25, 0.5, 0.1639], ["Ga", 0.5, 0.25, 0.1639], ["Ga", 0.75, 0.0, 0.1639], ["Ga", 0.5, 0.75, 0.1639], ["Ga", 0.75, 0.5, 0.1639], ["As", 0.125, 0.125, 0.1229], ["As", 0.375, 0.375, 0.1229], ["As", 0.125, 0.625, 0.1229], ["As", 0.375, 0.875, 0.1229], ["As", 0.625, 0.125, 0.1229], ["As", 0.875, 0.375, 0.1229], ["As", 0.625, 0.625, 0.1229], ["As", 0.875, 0.875, 0.1229], ["Ga", 0.9955, 0.01, 0.082], ["Ga", 0.2472, 0.251, 0.083], ["Ga", 0.9963, 0.5065, 0.0815], ["Ga", 0.2476, 0.7516, 0.0813], ["Ga", 0.502, 0.0011, 0.0821], ["Ga", 0.7498, 0.2508, 0.0807], ["Ga", 0.4991, 0.5053, 0.0826], ["Ga", 0.7505, 0.7505, 0.0815], ["As", 0.1204, 0.3761, 0.0415], ["As", 0.3747, 0.1295, 0.0447], ["As", 0.1212, 0.8855, 0.0438], ["As", 0.3792, 0.6292, 0.0393], ["As", 0.6157, 0.3763, 0.042], ["As", 0.8886, 0.1445, 0.0365], ["As", 0.6297, 0.8781, 0.0399], ["As", 0.8784, 0.6361, 0.0384], ["Ga", 0.0056, 0.2894, 0.9886], ["Ga", 0.2634, 0.9925, 0.0055], ["Ga", 0.9944, 0.7857, 0.9982], ["Ga", 0.2645, 0.4805, 0.005], ["Ga", 0.4709, 0.2662, 0.0016], ["Ga", 0.7692, 0.0017, 0.004], ["Ga", 0.4899, 0.77, 0.998], ["Ga", 0.7662, 0.4789, 0.0071], ["O", 0.9398, 0.1761, 0.5276], ["O", 0.8272, 0.1542, 0.5932], ["O", 0.0685, 0.4191, 0.667], ["O", 0.5749, 0.5556, 0.8001], ["O", 0.0713, 0.2952, 0.941], ["Si", 0.4413, 0.8322, 0.8406], ["O", 0.926, 0.8374, 0.7774], ["O", 0.2916, 0.4237, 0.8132], ["O", 0.3426, 0.0453, 0.7813], ["O", 0.1209, 0.7355, 0.9697], ["O", 0.5884, 0.8631, 0.6792], ["O", 0.4011, 0.9697, 0.8457], ["O", 0.9985, 0.0008, 0.6091], ["Si", 0.7094, 0.2988, 0.5068], ["Si", 0.8908, 0.7145, 0.6497], ["O", 0.1328, 0.4823, 0.7612], ["O", 0.0637, 0.397, 0.5495], ["O", 0.4665, 0.9616, 0.4604], ["O", 0.3425, 0.79, 0.5597], ["Si", 0.4515, 0.3382, 0.7225], ["O", 0.3219, 0.755, 0.8459], ["Al", 0.1134, 0.9378, 0.4926], ["O", 0.7404, 0.721, 0.8063], ["O", 0.72, 0.046, 0.9502], ["Si", 0.2355, 0.7861, 0.8828], ["Al", 0.0743, 0.5463, 0.548], ["O", 0.2536, 0.0481, 0.9576], ["O", 0.4228, 0.3584, 0.4312], ["O", 0.2448, 0.7229, 0.6266], ["Si", 0.6215, 0.4606, 0.6638], ["Si", 0.9785, 0.9705, 0.7837], ["Si", 0.2394, 0.9722, 0.7589], ["O", 0.4173, 0.2021, 0.715], ["Si", 0.3134, 0.8292, 0.6021], ["O", 0.9303, 0.0836, 0.7603], ["O", 0.9444, 0.602, 0.7992], ["Si", 0.5962, 0.1194, 0.9328], ["O", 0.3034, 0.1994, 0.8392], ["O", 0.4134, 0.7775, 0.489], ["O", 0.5082, 0.395, 0.6835], ["O", 0.0109, 0.9695, 0.4581], ["Si", 0.3901, 0.0945, 0.8226], ["O", 0.2552, 0.8316, 0.7519], ["Si", 0.7546, 0.4321, 0.5883], ["O", 0.7858, 0.3095, 0.4664], ["Si", 0.8257, 0.1178, 0.5474], ["Si", 0.4957, 0.2667, 0.461], ["O", 0.7365, 0.8141, 0.9156], ["Al", 0.3547, 0.4302, 0.9336], ["O", 0.0259, 0.7602, 0.6551], ["O", 0.1362, 0.8816, 0.8734], ["O", 0.316, 0.8563, 0.4206], ["Si", 0.6134, 0.6903, 0.7873], ["O", 0.9356, 0.4821, 0.7313], ["Al", 0.8825, 0.4756, 0.9361], ["O", 0.2083, 0.815, 0.4866], ["O", 0.5879, 0.9181, 0.5324], ["O", 0.0698, 0.5717, 0.6078], ["O", 0.7321, 0.5271, 0.9533], ["O", 0.0698, 0.246, 0.7248], ["O", 0.3916, 0.8905, 0.9873], ["O", 0.9207, 0.7648, 0.8511], ["O", 0.7548, 0.142, 0.8376], ["Al", 0.0617, 0.2595, 0.5334], ["O", 0.9689, 0.3132, 0.7893], ["O", 0.7461, 0.3716, 0.5457], ["O", 0.6802, 0.8944, 0.6021], ["O", 0.5139, 0.7851, 0.8031], ["O", 0.9855, 0.1882, 0.8782], ["Si", 0.3205, 0.118, 0.6933], ["Si", 0.6324, 0.2072, 0.8457], ["Si", 0.8279, 0.6676, 0.5637], ["O", 0.9959, 0.5736, 0.9423], ["O", 0.9525, 0.9975, 0.829], ["Si", 0.8098, 0.4052, 0.7288], ["Al", 0.2868, 0.7212, 0.5199], ["O", 0.1757, 0.64, 0.7064], ["O", 0.9819, 0.194, 0.6487], ["O", 0.498, 0.0214, 0.927], ["Al", 0.7165, 0.9114, 0.6493], ["O", 0.2545, 0.0133, 0.4788], ["Si", 0.107, 0.7129, 0.6191], ["Si", 0.2601, 0.1594, 0.4826], ["O", 0.226, 0.9453, 0.6026], ["O", 0.7333, 0.4358, 0.6921], ["O", 0.4303, 0.8499, 0.6269], ["Si", 0.2834, 0.7114, 0.7281], ["Si", 0.2695, 0.3366, 0.8514], ["Al", 0.5557, 0.8563, 0.489], ["O", 0.6329, 0.614, 0.8922], ["O", 0.1312, 0.6326, 0.4266], ["O", 0.75, 0.4415, 0.7699], ["O", 0.1195, 0.9766, 0.7829], ["O", 0.3496, 0.3569, 0.9802], ["O", 0.8393, 0.267, 0.7285], ["Si", 0.6039, 0.5651, 0.9351], ["O", 0.582, 0.1754, 0.4348], ["Si", 0.884, 0.7278, 0.808], ["Si", 0.6185, 0.7531, 0.9043], ["O", 0.9065, 0.5758, 0.6614], ["Si", 0.7051, 0.8908, 0.5564], ["O", 0.3495, 0.3768, 0.8877], ["O", 0.5761, 0.3355, 0.4919], ["Al", 0.0822, 0.5161, 0.7119], ["Si", 0.1263, 0.6265, 0.9393], ["Si", 0.443, 0.8735, 0.6723], ["Si", 0.0268, 0.3097, 0.8954], ["Al", 0.0961, 0.2475, 0.6756], ["O", 0.5626, 0.7054, 0.9502], ["Al", 0.9896, 0.8907, 0.8654], ["O", 0.1709, 0.6635, 0.8968], ["O", 0.606, 0.6014, 0.6634], ["O", 0.3264, 0.6151, 0.7615], ["O", 0.7107, 0.1652, 0.5231], ["O", 0.5352, 0.8203, 0.8761], ["Si", 0.2764, 0.4821, 0.7705], ["Si", 0.0947, 0.9359, 0.5827], ["Si", 0.6219, 0.4232, 0.7909], ["O", 0.6333, 0.3444, 0.8301], ["Si", 0.9043, 0.094, 0.6283], ["O", 0.3855, 0.7652, 0.698], ["Si", 0.9574, 0.2237, 0.7522], ["O", 0.0753, 0.7913, 0.5816], ["O", 0.7528, 0.7633, 0.5409], ["O", 0.5726, 0.2131, 0.9664], ["O", 0.2337, 0.5288, 0.9527], ["O", 0.2257, 0.0453, 0.7195], ["Al", 0.8138, 0.9304, 0.9323], ["O", 0.2394, 0.1989, 0.6658], ["O", 0.888, 0.413, 0.6082], ["O", 0.5227, 0.1476, 0.8224], ["O", 0.1985, 0.2156, 0.4448], ["O", 0.8158, 0.9769, 0.5452], ["O", 0.8996, 0.981, 0.8959], ["O", 0.088, 0.9764, 0.539], ["O", 0.8765, 0.3879, 0.9799], ["O", 0.6184, 0.1939, 0.8931], ["O", 0.864, 0.7296, 0.605], ["O", 0.6734, 0.8159, 0.4611], ["O", 0.7853, 0.7772, 0.674], ["Al", 0.985, 0.4656, 0.7826], ["O", 0.1929, 0.1986, 0.5203], ["O", 0.3292, 0.4025, 0.7356], ["O", 0.3988, 0.1908, 0.4833], ["Al", 0.8825, 0.0997, 0.8596], ["O", 0.9143, 0.3992, 0.8952], ["O", 0.2023, 0.6025, 0.5304], ["Al", 0.3645, 0.9568, 0.9394], ["O", 0.6004, 0.588, 0.4316], ["O", 0.5403, 0.355, 0.7591], ["Si", 0.3339, 0.8845, 0.4657], ["O", 0.1348, 0.3549, 0.867], ["O", 0.6563, 0.4027, 0.6216], ["O", 0.7357, 0.5685, 0.5786], ["O", 0.4034, 0.0082, 0.6786], ["Al", 0.6434, 0.7171, 0.6932], ["O", 0.8796, 0.894, 0.9777], ["O", 0.6259, 0.6977, 0.7413], ["O", 0.4972, 0.4822, 0.9424], ["O", 0.8156, 0.0232, 0.6566], ["O", 0.9383, 0.6144, 0.5414], ["Si", 0.9809, 0.4833, 0.6344], ["O", 0.3237, 0.8319, 0.9154]]}, "structure_after_r2scan": {"lattice_angstrom": [[11.336, 0.0, 0.0], [0.0, 11.336, 0.0], [0.0, 0.0, 34.587]], "sites_fractional": [["Ga", 0.003, 0.9917, 0.408], ["Ga", 0.2811, 0.2808, 0.4064], ["Ga", 0.0314, 0.5444, 0.3994], ["Ga", 0.228, 0.7351, 0.4008], ["Ga", 0.5087, 0.0216, 0.4128], ["Ga", 0.7348, 0.2486, 0.4196], ["Ga", 0.5078, 0.4908, 0.4037], ["Ga", 0.6761, 0.7223, 0.4193], ["As", 0.129, 0.3795, 0.3685], ["As", 0.3748, 0.1263, 0.3689], ["As", 0.1133, 0.8737, 0.3627], ["As", 0.3741, 0.6168, 0.3671], ["As", 0.6376, 0.3659, 0.3672], ["As", 0.8681, 0.1265, 0.3762], ["As", 0.6182, 0.8775, 0.3718], ["As", 0.8576, 0.6354, 0.374], ["Ga", 0.9972, 0.2475, 0.33], ["Ga", 0.2493, 0.0002, 0.3275], ["Ga", 0.9865, 0.7434, 0.3271], ["Ga", 0.2507, 0.5, 0.3256], ["Ga", 0.5023, 0.2479, 0.3279], ["Ga", 0.7487, 0.9976, 0.3301], ["Ga", 0.4978, 0.7518, 0.3287], ["Ga", 0.7548, 0.5023, 0.3287], ["As", 0.125, 0.125, 0.2868], ["As", 0.375, 0.375, 0.2868], ["As", 0.125, 0.625, 0.2868], ["As", 0.375, 0.875, 0.2868], ["As", 0.625, 0.125, 0.2868], ["As", 0.875, 0.375, 0.2868], ["As", 0.625, 0.625, 0.2868], ["As", 0.875, 0.875, 0.2868], ["Ga", 0.0, 0.0, 0.2458], ["Ga", 0.25, 0.25, 0.2458], ["Ga", 0.0, 0.5, 0.2458], ["Ga", 0.25, 0.75, 0.2458], ["Ga", 0.5, 0.0, 0.2458], ["Ga", 0.75, 0.25, 0.2458], ["Ga", 0.5, 0.5, 0.2458], ["Ga", 0.75, 0.75, 0.2458], ["As", 0.125, 0.375, 0.2049], ["As", 0.375, 0.125, 0.2049], ["As", 0.125, 0.875, 0.2049], ["As", 0.375, 0.625, 0.2049], ["As", 0.625, 0.375, 0.2049], ["As", 0.875, 0.125, 0.2049], ["As", 0.625, 0.875, 0.2049], ["As", 0.875, 0.625, 0.2049], ["Ga", 0.0, 0.25, 0.1639], ["Ga", 0.25, 0.0, 0.1639], ["Ga", 0.0, 0.75, 0.1639], ["Ga", 0.25, 0.5, 0.1639], ["Ga", 0.5, 0.25, 0.1639], ["Ga", 0.75, 0.0, 0.1639], ["Ga", 0.5, 0.75, 0.1639], ["Ga", 0.75, 0.5, 0.1639], ["As", 0.125, 0.125, 0.1229], ["As", 0.375, 0.375, 0.1229], ["As", 0.125, 0.625, 0.1229], ["As", 0.375, 0.875, 0.1229], ["As", 0.625, 0.125, 0.1229], ["As", 0.875, 0.375, 0.1229], ["As", 0.625, 0.625, 0.1229], ["As", 0.875, 0.875, 0.1229], ["Ga", 0.9973, 0.0068, 0.0817], ["Ga", 0.2497, 0.248, 0.0828], ["Ga", 0.9983, 0.5036, 0.081], ["Ga", 0.2501, 0.7484, 0.081], ["Ga", 0.5043, 0.9975, 0.082], ["Ga", 0.7515, 0.2484, 0.0805], ["Ga", 0.5013, 0.5019, 0.0822], ["Ga", 0.7536, 0.7471, 0.0811], ["As", 0.1194, 0.3688, 0.0411], ["As", 0.3749, 0.1229, 0.0442], ["As", 0.1218, 0.8793, 0.0436], ["As", 0.3787, 0.6225, 0.0383], ["As", 0.6156, 0.37, 0.0413], ["As", 0.8884, 0.1392, 0.0357], ["As", 0.6295, 0.8719, 0.0393], ["As", 0.8791, 0.63, 0.0374], ["Ga", 0.0068, 0.2791, 0.9879], ["Ga", 0.2642, 0.9845, 0.005], ["Ga", 0.9961, 0.7771, 0.9979], ["Ga", 0.2657, 0.4712, 0.0048], ["Ga", 0.4732, 0.258, 0.0011], ["Ga", 0.7706, 0.9932, 0.0037], ["Ga", 0.4914, 0.7617, 0.9976], ["Ga", 0.7685, 0.4702, 0.0067], ["O", 0.9425, 0.1688, 0.5281], ["O", 0.8271, 0.1459, 0.5931], ["O", 0.07, 0.4095, 0.6668], ["O", 0.5763, 0.5435, 0.8], ["O", 0.0728, 0.2851, 0.9403], ["Si", 0.4427, 0.8202, 0.8404], ["O", 0.9275, 0.8252, 0.7772], ["O", 0.2931, 0.4124, 0.813], ["O", 0.3436, 0.0337, 0.7811], ["O", 0.1215, 0.7254, 0.9691], ["O", 0.5883, 0.8522, 0.6788], ["O", 0.4023, 0.9576, 0.8454], ["O", 0.9979, 0.9923, 0.6089], ["Si", 0.712, 0.2925, 0.5066], ["Si", 0.8911, 0.7053, 0.6497], ["O", 0.1341, 0.4706, 0.761], ["O", 0.0653, 0.3908, 0.5495], ["O", 0.467, 0.9587, 0.4602], ["O", 0.342, 0.7839, 0.5593], ["Si", 0.4526, 0.3269, 0.7225], ["O", 0.3236, 0.7427, 0.8458], ["Al", 0.1145, 0.9346, 0.4923], ["O", 0.7419, 0.7089, 0.8061], ["O", 0.7202, 0.0346, 0.9499], ["Si", 0.2368, 0.7743, 0.8826], ["Al", 0.075, 0.5402, 0.5477], ["O", 0.2527, 0.0378, 0.9567], ["O", 0.4245, 0.3568, 0.4316], ["O", 0.2445, 0.7149, 0.6261], ["Si", 0.6225, 0.4496, 0.6639], ["Si", 0.9796, 0.9586, 0.7834], ["Si", 0.2403, 0.961, 0.7588], ["O", 0.4179, 0.191, 0.715], ["Si", 0.3128, 0.8215, 0.6018], ["O", 0.9316, 0.0718, 0.7599], ["O", 0.9462, 0.5902, 0.7989], ["Si", 0.5966, 0.1079, 0.9326], ["O", 0.305, 0.1879, 0.8389], ["O", 0.4134, 0.7733, 0.4884], ["O", 0.5093, 0.3837, 0.6834], ["O", 0.0129, 0.9673, 0.4574], ["Si", 0.3913, 0.0826, 0.8224], ["O", 0.256, 0.8205, 0.7517], ["Si", 0.7558, 0.4237, 0.5885], ["O", 0.7882, 0.3036, 0.4663], ["Si", 0.8272, 0.1103, 0.5473], ["Si", 0.4974, 0.2636, 0.4609], ["O", 0.7379, 0.803, 0.9154], ["Al", 0.3553, 0.4195, 0.9334], ["O", 0.0258, 0.7523, 0.6549], ["O", 0.1376, 0.8696, 0.873], ["O", 0.3168, 0.8549, 0.4201], ["Si", 0.6149, 0.6782, 0.7871], ["O", 0.9371, 0.4701, 0.7311], ["Al", 0.8837, 0.464, 0.9357], ["O", 0.2089, 0.8116, 0.486], ["O", 0.5886, 0.912, 0.5323], ["O", 0.0698, 0.5638, 0.6075], ["O", 0.7333, 0.5164, 0.9528], ["O", 0.071, 0.2348, 0.7246], ["O", 0.3918, 0.8811, 0.9871], ["O", 0.9222, 0.7533, 0.8508], ["O", 0.7561, 0.1296, 0.8374], ["Al", 0.0641, 0.2523, 0.5344], ["O", 0.9697, 0.3015, 0.789], ["O", 0.7484, 0.3642, 0.5457], ["O", 0.6806, 0.8864, 0.602], ["O", 0.5155, 0.773, 0.8029], ["O", 0.987, 0.1766, 0.8778], ["Si", 0.3208, 0.1073, 0.6933], ["Si", 0.6336, 0.1947, 0.8455], ["Si", 0.8277, 0.6595, 0.5637], ["O", 0.9967, 0.5623, 0.9419], ["O", 0.9539, 0.9858, 0.8286], ["Si", 0.8111, 0.3935, 0.7287], ["Al", 0.2866, 0.7166, 0.5192], ["O", 0.1759, 0.6294, 0.7062], ["O", 0.982, 0.185, 0.6486], ["O", 0.498, 0.0101, 0.9269], ["Al", 0.7165, 0.9019, 0.6493], ["O", 0.2558, 0.0101, 0.4785], ["Si", 0.1065, 0.705, 0.6189], ["Si", 0.262, 0.1559, 0.4827], ["O", 0.2253, 0.9374, 0.6027], ["O", 0.7345, 0.4245, 0.692], ["O", 0.43, 0.8408, 0.6267], ["Si", 0.2839, 0.7003, 0.7279], ["Si", 0.2712, 0.3251, 0.8512], ["Al", 0.5556, 0.8524, 0.4886], ["O", 0.634, 0.603, 0.8919], ["O", 0.1328, 0.631, 0.4257], ["O", 0.7515, 0.4292, 0.7698], ["O", 0.1204, 0.965, 0.7828], ["O", 0.3502, 0.3471, 0.9801], ["O", 0.8409, 0.2553, 0.7281], ["Si", 0.6049, 0.5544, 0.9348], ["O", 0.5825, 0.1731, 0.4341], ["Si", 0.8855, 0.7157, 0.8079], ["Si", 0.62, 0.7419, 0.9041], ["O", 0.9077, 0.5667, 0.6615], ["Si", 0.7055, 0.8835, 0.5563], ["O", 0.3507, 0.3657, 0.8876], ["O", 0.5788, 0.3305, 0.4918], ["Al", 0.0836, 0.5051, 0.7118], ["Si", 0.127, 0.6156, 0.9391], ["Si", 0.4431, 0.8629, 0.6722], ["Si", 0.0281, 0.2984, 0.8948], ["Al", 0.097, 0.2375, 0.6754], ["O", 0.5639, 0.6948, 0.9498], ["Al", 0.9909, 0.8792, 0.8651], ["O", 0.1719, 0.652, 0.8965], ["O", 0.6066, 0.5904, 0.6634], ["O", 0.3273, 0.6041, 0.7613], ["O", 0.7132, 0.1585, 0.5226], ["O", 0.5365, 0.8089, 0.8759], ["Si", 0.2775, 0.4709, 0.7704], ["Si", 0.0943, 0.9281, 0.5826], ["Si", 0.6233, 0.4111, 0.7908], ["O", 0.6346, 0.3319, 0.8299], ["Si", 0.9039, 0.0853, 0.6283], ["O", 0.3858, 0.7543, 0.6977], ["Si", 0.9587, 0.2119, 0.7519], ["O", 0.075, 0.7836, 0.5814], ["O", 0.7526, 0.7555, 0.5409], ["O", 0.5739, 0.2024, 0.966], ["O", 0.2348, 0.5188, 0.9525], ["O", 0.2262, 0.0342, 0.7194], ["Al", 0.8148, 0.9196, 0.932], ["O", 0.2399, 0.188, 0.6656], ["O", 0.8894, 0.4048, 0.6082], ["O", 0.5239, 0.1352, 0.8222], ["O", 0.1993, 0.2134, 0.4453], ["O", 0.8166, 0.9693, 0.545], ["O", 0.9011, 0.9696, 0.8956], ["O", 0.0885, 0.9702, 0.539], ["O", 0.8783, 0.3782, 0.9799], ["O", 0.6191, 0.1817, 0.8928], ["O", 0.8642, 0.7208, 0.605], ["O", 0.6732, 0.8144, 0.4603], ["O", 0.7852, 0.7674, 0.6738], ["Al", 0.9868, 0.4538, 0.7824], ["O", 0.1954, 0.1936, 0.5207], ["O", 0.3305, 0.3916, 0.7354], ["O", 0.4008, 0.1873, 0.483], ["Al", 0.8841, 0.0877, 0.8594], ["O", 0.9153, 0.3876, 0.8947], ["O", 0.2021, 0.5975, 0.5295], ["Al", 0.3643, 0.9461, 0.9392], ["O", 0.6033, 0.5859, 0.4302], ["O", 0.5415, 0.3431, 0.759], ["Si", 0.3346, 0.8813, 0.4653], ["O", 0.1362, 0.3434, 0.8664], ["O", 0.6574, 0.3928, 0.6216], ["O", 0.7363, 0.56, 0.5787], ["O", 0.4036, 0.9974, 0.6786], ["Al", 0.6436, 0.7065, 0.693], ["O", 0.8801, 0.8848, 0.9776], ["O", 0.6268, 0.6863, 0.7411], ["O", 0.498, 0.4716, 0.9421], ["O", 0.8154, 0.0139, 0.6566], ["O", 0.9383, 0.6069, 0.5412], ["Si", 0.9822, 0.4747, 0.6344], ["O", 0.3242, 0.8203, 0.9154]]}, "definitions": "The barrier for holes is the channel's valence edge less the insulator's, and that for electrons is the insulator's conduction edge less the channel's. By our own rule, the glass's valence edge passes over one filled level for every 20 anions, which in oxides usually puts it 0.2 to 0.7 eV under the highest, and with nitrogen can put it further. Its conduction edge passes over up to as many empty levels that are spread over fewer than ten atoms.", "run_times": ["r²SCAN and HSE06 on the channel's crystal in our DFT code (8 atoms): 46 s on 16 vCPUs (Intel Xeon).", "melt, quench and vibrations of the glass with PET-MAD, 6 runs (114 atoms): 998 to 3,211 s each on 4 vCPUs (AMD EPYC, Intel Xeon).", "r²SCAN relaxation of the glass in our DFT code, 6 runs (114 atoms): 89 to 119 s each on 16 vCPUs (AMD EPYC).", "levels of the glass in our DFT code, once with HSE06 and twice with dielectric-dependent PBE0, 6 runs (114 atoms): 182 to 553 s each on 16 vCPUs (AMD EPYC).", "melt and quench of the insulator on the channel with PET-MAD, 10 runs (251 atoms): 594 to 1,567 s each on 16 vCPUs (AMD EPYC, Intel Xeon).", "r²SCAN relaxation of the stack in our DFT code, 10 runs (251 atoms): 137 to 491 s each on 16 vCPUs (AMD EPYC, Intel Xeon)."]}